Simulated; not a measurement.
{"formula": "RbKTl2Te2", "space_group": "P-3m1", "property": "refractive index and optical absorption", "method": {"name": "r²SCAN with spin–orbit coupling, by independent particles, with the shift that would give HSE06's gap without the coupling, and without excitons, local fields or phonons", "program": "dft", "known_error": "In our tests it missed 15 measured gaps of compounds of Tl, Pb or Bi by 0.4 eV on average, mostly too low, and eight refractive indices were 4% too high."}, "notes": ["Each transition is smeared by 0.1 eV, which limits how well an onset is placed.", "The remaining notes are on the crystal's structure and ground state.", "The gap in r²SCAN+rVV10 is typically 20 to 30% too narrow, by our tests.", "With spin–orbit coupling a gap in r²SCAN+rVV10 is usually too narrow, so it needn't be nearer the real one than the gap without."], "structure": {"cell": {"a": 5.748, "c": 7.512}, "sites": [["Rb", "1a", 0, 0, 0], ["K", "1b", 0, 0, 0.5], ["Tl", "2d", "1/3", "2/3", 0.277], ["Te", "2d", "1/3", "2/3", 0.7329]], "relaxed_in": "r²SCAN+rVV10", "starting_structure": "a calculated one from the Alexandria database"}, "values": {"refractive_index_at_long_wavelengths": 3.03, "electronic_permittivity": 9.16, "refractive_index_at_589_nm": 4.13, "refractive_index_at_589_nm_by_polarisation": {"across c": 4.06, "along c": 4.28}, "birefringence_at_long_wavelengths": 0.125, "birefringence_at_589_nm": 0.224, "abbe_number": null, "onset_of_direct_absorption_at_1_per_μm_eV": 1.47, "onset_above_band_gap_eV": 0.1, "onset_of_direct_absorption_at_10_per_μm_eV": 1.94, "direct_absorption_at_589_nm_per_μm": 20, "efficiency_of_an_ideal_solar_cell_0.5_μm_thick_by_direct_absorption_percent": 29.4}, "ground_state": {"method": "r²SCAN+rVV10", "program": "dft", "energy_above_hull_meV_per_atom": 23, "magnetic_order": "none"}, "notes_on_the_results": {"notes": ["Every transition is moved up by 0.18 eV, which without the coupling would make the least direct gap 2.06 eV, as in HSE06. The coupling narrows r²SCAN's least direct gap by 0.63 eV, to 1.24 eV, which the shift makes 1.43 eV. It narrows r²SCAN's band gap by 0.31 eV, and the same change turns the 1.67 eV in HSE06 into 1.36 eV.", "Some polarisation reaches 1 per μm at 1.44 eV, and at 1.64 eV all of them do, a spread of 0.20 eV. By axis, it is first reached at 1.44 eV across c and 1.64 eV along c.", "Up to 8 eV, the mean ε₂, smoothed by 0.1 eV, has peaks of 10 at 2.3 eV, 18 at 3.3 eV and 4.0 at 6.8 eV.", "Light of 589 nm lies above the direct gap, so the index there is the real part of a complex one, which we haven't tested and which can change fast with the wavelength. The mean index doesn't rise from 656 nm to 486, where it is 3.91 and 3.47, so it has no Abbe number.", "Sunlight (AM1.5G) offers 34.3 mA/cm² above the band gap of 1.36 eV, of which a film 500 nm thick on a mirror, with no reflection at its front, absorbs 30.0 by direct transitions. With only the radiative loss of a perfect absorber with that gap, a film's efficiency would be 29.4%.", "Without the coupling, by the same functional and shift, absorption would reach 1 per μm at 2.06 eV, which is 0.39 eV above its band gap of 1.67 eV; the spread between polarisations would be 0.26 eV; at 589 nm the absorption would be 1.8 per μm and the index 3.68; a film's efficiency would be 15.9%."]}, "run_times": {"this_property": ["r²SCAN single point, 2 runs (6 atoms): 6 s (48 k-points) and 13 s (240 k-points) on 4 vCPUs (Intel Xeon).", "r²SCAN single point with band energies, 4 runs (6 atoms, 48 k-points): from 8 s (bands at 29 k-points) to 16 s (bands at 40 k-points) on 4 vCPUs (Intel Xeon), summing to 47 s.", "HSE06 single point with band energies (6 atoms, 100 k-points, bands at 8 k-points): 42 s on 16 vCPUs (Intel Xeon).", "r²SCAN+SOC single point with band energies (6 atoms, 48 k-points, with a search for the band edges over many further k-points): 8 s on 16 vCPUs (Intel Xeon).", "r²SCAN+SOC single point with independent-particle optics (6 atoms, 108 k-points, 6,912-point k-mesh for the optics, 152 bands): 6.4 min on 16 vCPUs (Intel Xeon).", "r²SCAN single point with independent-particle optics (6 atoms, 108 k-points, 6,912-point k-mesh for the optics, 76 bands): 52 s on 16 vCPUs (Intel Xeon).", "r²SCAN single point with independent-particle optics (6 atoms, 100 k-points, 76 bands, k·p interpolation between the k-points): 46 s on 4 vCPUs (Intel Xeon).", "Together these used 2.3 vCPU-hours."]}}